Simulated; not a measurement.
{"formula": "Ba2NiZrS5", "space_group": "Cmc2_1", "property": "magnetic ground state among collinear orders", "method": {"name": "r²SCAN+rVV10", "program": "dft", "known_error": "On insulators without a U in our tests, it told rightly whether a magnet has a net moment or is an antiferromagnet in 124 of 135, missed measured ordered moments by 0.4 μB on average, and gave an order to 9 of 22 that really have none. Its competing phases and elements may have used any of our builds. Put on one zero, their energies agreed within 0.13 meV per atom in nine of ten, but about one magnetic run in fifty ended in another state."}, "notes": ["The moments are spins alone, and a site's is that within a sphere whose radius is about 0.4 of its atom's shortest bond.", "A label such as S3 counts that element's sites, in the structure's order.", "r²SCAN's large moments can open a gap in a chalcogenide or pnictide of Fe, Co or Ni that is really a metal, as FeSe is, though a real gap may also be over twice as wide."], "caution": "Some of these results are doubtful; see the notes after them.", "structure": {"cell": {"a": 4.028, "b": 17.356, "c": 12.574}, "sites": [["Ba", "4a", 0, 0.1223, 0], ["Ba", "4a", 0, 0.1184, 0.364], ["Ni", "4a", 0, 0.4375, 0.1098], ["Zr", "4a", 0, 0.1964, 0.6922], ["S", "4a", 0, 0.0466, 0.6879], ["S", "4a", 0, 0.3019, 0.3254], ["S", "4a", 0, 0.3101, 0.053], ["S", "4a", 0, 0.3392, 0.6825], ["S", "4a", 0, 0.4972, 0.9505]], "relaxed_in": "r²SCAN+rVV10", "starting_structure": "a calculated one from the Alexandria database"}, "values": {"magnetic_order": "antiferromagnetic", "kind_of_order_is_decided_in_this_method": true, "net_moment_μB_per_formula_unit": 0.0, "site_moments_μB": {"Ni": [1.3, -1.3], "S3": [0.07, -0.07], "S5": [0.08, -0.08]}, "list_of_orders": [{"order": "the ground state's order (spins opposed in all of the Ni–Ni pairs at 4.04 Å, none at 6.65 Å and half at 8.90 Å)", "energy_meV_per_magnetic_atom": -58}, {"order": "spins opposed in all of the Ni–Ni pairs at 4.04 Å, half at 6.65 Å and half at 8.90 Å", "energy_meV_per_magnetic_atom": -55}, {"order": "spins opposed in all of the Ni–Ni pairs at 4.04 Å, all at 6.65 Å and half at 8.90 Å", "energy_meV_per_magnetic_atom": -53}, {"order": "spins opposed in none of the Ni–Ni pairs at 4.04 Å, all at 6.65 Å and none at 8.90 Å", "energy_meV_per_magnetic_atom": -6.6}, {"order": "parallel spins", "energy_meV_per_magnetic_atom": 0}]}, "ground_state": {"method": "r²SCAN+rVV10", "program": "dft", "energy_above_hull_meV_per_atom": 55}, "notes_on_the_results": {"notes": ["By their coarse meshes of k-points, the list's energies can be several meV off.", "Spins are opposed in all of the Ni–Ni pairs at 4.03 Å. The spins form alternating (110) layers, 3.9 Å apart.", "This is the lowest state found from ten collinear starts. The list's distances and energies, per Ni, are from rougher runs with fewer k-points, on the structure relaxed from parallel spins. With the two compared states relaxed and with the full k-points, this state lies 60 meV per Ni below parallel spins. The list leaves out further states, from −5.9 up. In the list, the state at 0 is a metal."]}}